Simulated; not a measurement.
{"formula": "Mn3Pt4Au", "space_group": "Pmmm", "property": "Bader charges", "method": {"name": "r²SCAN, with Bader's analysis of the density", "program": "our DFT code", "known_error": "In our tests on over 100 crystals, our DFT code's and VASP's mean charges of an element differed by 0.01 e in the median, and by about 0.3 e at most, in perchlorates, where our DFT code's match a calculation with all the electrons."}, "notes": ["Sites are numbered by element in the order of the structure's list, and are given only where an element's atoms differ by 0.05 e or more.", "A Bader charge is not an oxidation state: in a salt it's usually smaller, and in an alloy it also counts how the atoms share the space.", "Our own script averages the atoms' charges, and gives any maximum of the density on a bond between two like atoms of a non-metal or metalloid to those atoms.", "Electrons between the atoms, as in an electride, count as an atom's unless the density has a maximum there.", "The values leave out spin–orbit coupling.", "The remaining notes are on the crystal's structure and ground state.", "r²SCAN can give a metal moments that are too large, or that the real one lacks, and can choose the wrong order.", "r²SCAN's large moments on Mn made several metals' volumes over 5% too large in our tests."], "structure": {"cell": {"a": 3.779, "b": 4.005, "c": 8.012}, "sites": [["Mn", "1a", 0, 0, 0], ["Mn", "2r", 0, 0.5, 0.2504], ["Pt", "1f", 0.5, 0.5, 0], ["Pt", "1h", 0.5, 0.5, 0.5], ["Pt", "2s", 0.5, 0, 0.2403], ["Au", "1c", 0, 0, 0.5]], "relaxed_in": "r²SCAN", "starting_structure": "a calculated one from the Alexandria database"}, "values": {"mean_charges_e": {"Mn": 1.01, "Pt": -0.69, "Au": -0.27}, "charges_of_unlike_sites_e": {"Mn1": 0.96, "Mn2": 1.03, "Pt1": -0.86, "Pt2": -0.48, "Pt3": -0.71}, "mean_basin_volumes_Å3": {"Mn": 10.3, "Pt": 18.4, "Au": 16.8}}, "ground_state": {"method": "r²SCAN", "program": "our DFT code", "energy_above_hull_meV_per_atom": 10, "magnetic_order": "ferrimagnetic"}, "run_times": {"this_property": ["Our DFT code, r²SCAN single point with Bader charges (8 atoms, 648 k-points, spin-polarised): 40 s on 16 vCPUs (AMD EPYC)."]}}